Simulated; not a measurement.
{"formula": "Ni7Sn2SiP2", "space_group": "I4/mmm", "property": "orbital make-up of the electronic states", "method": {"name": "r²SCAN, with Löwdin's projections of the states", "program": "our DFT code", "known_error": "In our tests on 61 crystals, our DFT code and VASP agreed within 0.05 eV on a centre and 1 point on a share nine times in ten, but another choice of orbitals often changes a share by 10 to 60% of itself, and typically moves a centre by 0.1 eV, or by 0.3 for an early metal's d and 0.7 for a metal's p."}, "notes": ["Our DFT code projects the states on free atoms' orbitals, made orthogonal by Löwdin's method, and our own script averages over energy, so counts and shares are approximate.", "A shell's centre is the mean energy of the middle 80% of its filled states, over all its element's atoms, and its marks are the means around their 10% and 90% points. Its count includes its share of the bonds, so a formally empty shell has one too.", "Energies are from the Fermi level, and states are counted down to −12 eV, or −17 for Sn 5s, Sn 5p, Si 3p and P 3p. A shell may have gaps between its marks, so its centre is a mean and needn't be a level. Weight in a distant band can pull a mark far out, and the centre too.", "Densities of states are of both spins, and are converged to about 5%, except beside narrow peaks and in dips. Those at the Fermi level are averaged over about 0.1 eV, so beside a steep edge they take in its tail.", "The rest of the states lies in shells that aren't named, such as most elements' outer s, or in no orbital, as between the atoms. Most metals' empty p shells aren't projected on, so their neighbours' counts and shares take in part of that weight.", "These states are calculated without spin–orbit coupling, which would split Sn 5p."], "values": {"filled_shells": {"Ni 3d": {"electrons_per_atom": 8.9, "centre_eV": -2.36, "lower_mark_eV": -4.4, "upper_mark_eV": -1.1}, "Sn 5s": {"electrons_per_atom": 1.6, "centre_eV": -7.24, "lower_mark_eV": -10.2, "upper_mark_eV": -2.5}, "Sn 5p": {"electrons_per_atom": 2.6, "centre_eV": -3.45, "lower_mark_eV": null, "upper_mark_eV": -0.8}, "Si 3p": {"electrons_per_atom": 3.1, "centre_eV": -5.06, "lower_mark_eV": -7.2, "upper_mark_eV": -2.0}, "P 3p": {"electrons_per_atom": 3.7, "centre_eV": -4.26, "lower_mark_eV": -6.3, "upper_mark_eV": -1.1}}, "states_at_the_fermi_level_per_eV_per_atom": 0.3, "mean_states_per_eV_per_atom_in_ranges_from_the_fermi_level": {"−1.5 to 0 eV": 0.97, "−0.3 to 0 eV": 0.32, "0 to 0.3 eV": 0.33, "0 to 1.5 eV": 0.45}, "shares_at_the_fermi_level_percent": {"Ni 3d": 56, "P 3p": 14, "Sn 5p": 13, "Si 3p": 5, "Sn 5s": 4, "the rest": 9}, "states_at_the_fermi_level_per_eV_per_atom_of_its_element": {"Ni 3d": 0.28, "Sn 5s": 0.071, "Sn 5p": 0.23, "Si 3p": 0.17, "P 3p": 0.24}}, "structure": {"cell": {"a": 3.511, "c": 27.652}, "sites": [["Ni", "2a", 0, 0, 0], ["Ni", "4e", 0, 0, 0.1883], ["Ni", "8g", 0, 0.5, 0.0625], ["Sn", "4e", 0, 0, 0.2891], ["Si", "2b", 0, 0, 0.5], ["P", "4e", 0, 0, 0.1102]], "relaxed_in": "r²SCAN", "starting_structure": "a calculated one from the Alexandria database"}, "ground_state": {"method": "r²SCAN", "program": "our DFT code", "energy_above_hull_meV_per_atom": 93, "magnetic_order": "none"}, "notes_on_the_results": {"notes": ["Part of Sn 5p lies far down, among the s bands, which pull its lower mark down to −8.2 eV, so that isn't given as a value.", "Within 1.5 eV of the Fermi level the density of states, per eV and atom and averaged over about 0.1 eV, is highest (2.11) at −1.45 eV. Within 1.5 eV of the Fermi level it is lowest (0.30) at the Fermi level."]}, "run_times": {"this_property": ["Our DFT code, r²SCAN single point with density of states (12 atoms, 10×10×10 k-mesh, 19×19×19 k-mesh for the density of states): 89 s on 16 vCPUs (Intel Xeon)."]}}